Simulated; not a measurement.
{"formula": "Ba3NiTa2O9", "space_group": "P-3m1", "property": "relaxed structure and formation energy", "method": {"name": "r²SCAN+U (U = 2.4 eV on Ni)", "program": "dft", "known_error": "On oxides and halides with a U in our tests, it missed measured formation enthalpies by 0.03 eV per atom and volumes by 1% on average."}, "notes": ["A learned potential took the relaxation's first steps, and DFT finished it. No distortion of lower symmetry was looked for, except any that an order of spins or orbitals brings, so the crystal may be unstable against one.", "The values with spin–orbit coupling rest on a further run, with no atom moved and the spins started along c. All the others leave it out.", "The hull is built from a list of measured and predicted phases of these elements, in the same method. Most of those were relaxed by a learned potential and then loosely by DFT, which in a few left the potential's cell as it was.", "The energies of the metals with a U, and of O₂, F₂ and Cl₂, each have a shift that is fitted to measured formation enthalpies.", "A label such as Ba1 counts that element's sites, in the structure's order.", "The formation energy is relative to bcc Ba, Ni's fitted energy, bcc Ta and O₂'s fitted energy.", "Our list of phases has no other structure of this formula, so none was compared.", "Its gap is called direct or indirect in the zone of the magnetic cell, which is twice as large as the crystal's primitive cell and folds its bands.", "In our tests on oxides of divalent Mn or Ni, the gap in r²SCAN with a U was mostly too narrow, by up to 1.8 eV.", "With spin–orbit coupling a gap in r²SCAN+U is usually too narrow, so it needn't be nearer the real one than the gap without.", "r²SCAN+U can choose the wrong magnetic order, or give one to a crystal that really has none."], "structure": {"cell": {"a": 5.764, "c": 7.09}, "sites": [["Ba", "1a", 0, 0, 0], ["Ba", "2d", "1/3", "2/3", 0.3387], ["Ni", "1b", 0, 0, 0.5], ["Ta", "2d", "1/3", "2/3", 0.8233], ["O", "3e", 0.5, 0, 0], ["O", "6i", 0.1715, 0.8285, 0.6751]], "relaxed_in": "r²SCAN+U (U = 2.4 eV on Ni)", "before_relaxation": {"source": "a measured one from the Crystallography Open Database", "space_group": "P-3m1", "cell": {"a": 5.755, "c": 7.075}, "sites": [["Ba", "1a", 0, 0, 0], ["Ba", "2d", "1/3", "2/3", 0.3365], ["Ni", "1b", 0, 0, 0.5], ["Ta", "2d", "1/3", "2/3", 0.8226], ["O", "3e", 0.5, 0, 0], ["O", "6i", 0.1695, 0.8305, 0.6743]]}}, "values": {"formation_energy_eV_per_atom": -3.144, "energy_above_hull_meV_per_atom": 0, "band_gap_eV": 3.96, "gap_is_direct": false, "least_direct_gap_eV": 4.18, "density_g_per_cm3": 7.95, "volume_Å3_per_atom": 13.6, "magnetic_order": "antiferromagnetic", "kind_of_order_is_decided_in_this_method": true, "net_moment_μB_per_formula_unit": 0.0, "formation_energy_with_spin_orbit_eV_per_atom": -3.142, "band_gap_with_spin_orbit_eV": 3.85, "dimensions_of_bonding": 3, "is_polar": false, "nearest_neighbours_Å": {"Ta–O": 1.93, "Ni–O": 2.11, "Ba–O": 2.87}, "neighbours": {"Ba1": "12 O (6 at 2.87 and 6 at 2.88 Å) [BaO₁₂ cuboctahedron]", "Ba2": "12 O (9 at 2.88 and 3 at 2.92 Å) [BaO₁₂ cuboctahedron]", "Ni": "6 O at 2.11 Å [NiO₆ octahedron]", "Ta": "6 O (3 at 1.93 and 3 at 2.08 Å) [TaO₆ octahedron]", "O1": "2 Ta at 2.08 Å (180° apart) and 4 Ba (2 at 2.88 and 2 at 2.92 Å)", "O2": "1 Ta at 1.93 Å, 1 Ni at 2.11 Å (Ta–O–Ni 177°) and 4 Ba (1 at 2.87 and 3 at 2.88 Å)"}, "shortest_distances_of_other_pairs_Å": {"Ba–Ta": 3.44, "Ba–Ni": 3.52}, "lowest_mixture_of_other_formulas": [{"formula": "Ba5Ta4O15", "space_group": "P-3m1", "share_of_atoms": 0.533, "formation_energy_eV_per_atom": -3.408, "structure_is_from": "the Materials Project"}, {"formula": "Ba4Ta2O9", "space_group": "P6_3/m", "share_of_atoms": 0.333, "formation_energy_eV_per_atom": -3.321, "structure_is_from": "the Materials Project"}, {"formula": "NiO", "space_group": "Fm-3m", "share_of_atoms": 0.133, "formation_energy_eV_per_atom": -1.234, "structure_is_from": "the Materials Project"}], "energy_above_that_mixture_meV_per_atom": -55}, "measured": ["Measured at an unlisted temperature: a = 5.755 Å and c = 7.075 Å (Lufaso, Chemistry of Materials, 2004; COD 4000402). The relaxed volume is 0.5% larger. In the measured cell, the relaxed fractional coordinates put every atom within 0.03 Å of its measured place.", "The measured magnetic order is antiferromagnetic, in a 120° pattern, at low temperature (Lee et al., Materials Research Bulletin, 2017).", "The measured Néel temperature is about 3.3 K (Lee et al., Materials Research Bulletin, 2017).", "A real order can be non-collinear, or repeat over a longer distance than any of the few arrangements that are calculated.", "Measured: density 8.017 g/cm³ (1:2 ordered hexagonal perovskite, theoretical density from lattice parameters).", "Measured: volume 13.53 Å³/atom (diffraction)."], "notes_on_the_results": {"notes": ["The lowest orders that were compared lie within 1 meV per magnetic atom of each other, so in this method the crystal would order only below about 10 K, if at all, unless other pairs of spins couple more strongly.", "The relaxed crystal is itself among the listed phases, and the Materials Project or the COD lists a sample in its space group.", "Occupations of the d shells' natural orbitals, out of 1 for each spin, with U = 2.4 eV on Ni: Ni, majority 1.00 × 5 and minority 0.99 × 3, 0.13 × 2."]}, "run_times": {"relaxation_and_ground_state": ["r²SCAN+U single point, 4 runs: from 10 s (15 atoms, 4×4×4 k-mesh, spin-polarised, light settings) to 15 s (30 atoms, 32 k-points, spin-polarised, light settings) on 4 vCPUs, summing to 51 s.", "r²SCAN+U single point, 6 runs (spin-polarised): from 7 s (30 atoms, 32 k-points, light settings) to 45 s (15 atoms, 288 k-points) on 16 vCPUs, summing to 2.4 min.", "r²SCAN+U relaxation (15 atoms, 4×4×4 k-mesh, spin-polarised, 5 steps): 71 s on 16 vCPUs (AMD EPYC).", "r²SCAN+U single point with band energies, 3 runs (30 atoms, 144 k-points, spin-polarised): from 47 s (bands at 74 k-points) to 48 s (bands at 15 k-points) on 16 vCPUs, summing to 2.4 min.", "r²SCAN+U+SOC single point with band energies, 2 runs (30 atoms, 24 k-points): 2.0 min (bands at 12 k-points) and 26 min (with a search for the band edges) on 16 vCPUs (AMD EPYC).", "Together these used 9.1 vCPU-hours."]}}